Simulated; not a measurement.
{"formula": "K2AgUSe4", "space_group": "P2/m", "property": "band gap", "method": {"name": "HSE06, without phonons or spin–orbit coupling", "program": "dft", "known_error": "We have no test on such magnets, and in our tests on four magnetic dioxides of actinides HSE06 missed the measured gap by 0.3 eV on average."}, "notes": ["Whether the gap is direct is judged in the zone of the magnetic cell, which is twice as large as the crystal's primitive cell and folds its bands.", "HSE06 with spin–orbit coupling isn't set up here for magnets.", "Spin–orbit coupling, which is left out, splits a partly filled f shell, and may change this gap markedly.", "The remaining notes are on the crystal's structure and ground state.", "A partly filled 5f shell has several states in r²SCAN, and a calculation can end in one that is up to 0.1 eV per atom above the lowest, with another gap and another ranking of the magnetic orders.", "The ground state's moments on uranium are the spins alone, without the orbital moments that spin–orbit coupling brings. The real moments on uranium, and their order, may be quite different, or they may vanish.", "r²SCAN puts the filled 5f levels of uranium too high and the empty ones too low, which can close a gap.", "r²SCAN+rVV10 can give a metal moments that are too large, or that the real one lacks, and can choose the wrong order."], "caution": "The crystal's structure or ground state is in some doubt; see the notes after the results.", "values": {"band_gap_eV": 0.6, "gap_type": "indirect", "least_direct_gap_eV": 0.68, "band_gap_with_spin_orbit_eV": null}, "structure": {"cell": {"a": 6.802, "b": 4.276, "c": 7.962, "beta": 107.81}, "sites": [["K", "1a", 0, 0, 0], ["K", "1e", 0.5, 0.5, 0], ["Ag", "1f", 0, 0.5, 0.5], ["U", "1g", 0.5, 0, 0.5], ["Se", "2m", 0.2542, 0, 0.7083], ["Se", "2n", 0.269, 0.5, 0.2966]], "relaxed_in": "r²SCAN+rVV10", "starting_structure": "a calculated one from the Alexandria database"}, "ground_state": {"method": "r²SCAN+rVV10", "program": "dft", "energy_above_hull_meV_per_atom": 69, "band_gap_eV": 0.0, "band_gap_with_spin_orbit_eV": 0.0, "magnetic_order": "antiferromagnetic", "kind_of_order_is_decided_in_this_method": false}, "notes_on_the_results": {"notes": ["The structure was relaxed as a metal's, since r²SCAN+rVV10 leaves it no gap.", "The remaining notes are on the crystal's structure and ground state.", "The magnetic order is undecided, since the lowest states are too close to rank with confidence."]}, "run_times": {"this_property": ["HSE06 single point with band energies, 3 runs (16 atoms, 40 k-points, spin-polarised): from 16 min (bands at 5 k-points) to 26 min (bands at 7 k-points) on 32 vCPUs (Intel Xeon), summing to 61 min.", "PBEsol+U single point, 2 runs (16 atoms, 8 k-points, spin-polarised): 20 to 33 s each on 4 vCPUs (Intel Xeon).", "PBEsol+U search for the lowest filling of the orbitals (16 atoms, 8 k-points, spin-polarised, light settings): 3.3 min on 4 vCPUs (Intel Xeon).", "Together these used 33 vCPU-hours."]}}